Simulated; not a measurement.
{"formula": "C13H13BrN2O2", "space_group": "P2_1", "property": "electric field gradients and quadrupole couplings", "method": {"name": "r²SCAN+rVV10", "program": "dft", "known_error": "In our tests on 74 crystals, 83 quadrupole couplings of various elements lay typically 10% from the measured ones, and within 25% four times in five, though small ones can be far off."}, "notes": ["The gradients are for atoms at rest. Vzz is the tensor's principal value of largest size. A coupling is the size of eQVzz/h, for the isotope's tabulated quadrupole moment Q (Stone, IAEA, INDC(NDS)-0833, 2021). A site's number counts its element's sites in the structure's order.", "Our tests had no ²H, and no ¹⁴N in a molecule. Where water or a CH₃, NH₃ or NH₄ group turns, a measured coupling is an average, and can be far smaller.", "The remaining notes are on the crystal's structure and ground state.", "In a crystal of molecules, the gap in r²SCAN+rVV10 was typically 35 to 45% narrower than by G₀W₀ in our tests."], "caution": "Some of these results are doubtful; see the notes after them.", "values": {"sites": {"C1": {"Vzz_1e21_V_per_m2": 2.55, "asymmetry": 0.23}, "C2": {"Vzz_1e21_V_per_m2": -3.5, "asymmetry": 0.71}, "C3": {"Vzz_1e21_V_per_m2": 4.96, "asymmetry": 0.08}, "C4": {"Vzz_1e21_V_per_m2": 2.5, "asymmetry": 0.25}, "C5": {"Vzz_1e21_V_per_m2": 2.9, "asymmetry": 0.08}, "C6": {"Vzz_1e21_V_per_m2": 3.04, "asymmetry": 0.08}, "C7": {"Vzz_1e21_V_per_m2": 2.7, "asymmetry": 0.34}, "C8": {"Vzz_1e21_V_per_m2": -3.97, "asymmetry": 0.92}, "C9": {"Vzz_1e21_V_per_m2": 1.7, "asymmetry": 0.7}, "C10": {"Vzz_1e21_V_per_m2": 1.65, "asymmetry": 0.89}, "C11": {"Vzz_1e21_V_per_m2": 1.58, "asymmetry": 0.9}, "C12": {"Vzz_1e21_V_per_m2": -4.0, "asymmetry": 0.02}, "C13": {"Vzz_1e21_V_per_m2": 1.88, "asymmetry": 0.83}, "H1": {"Vzz_1e21_V_per_m2": 2.82, "asymmetry": 0.08, "isotope": "2H", "quadrupole_coupling_size_MHz": 0.195, "highest_NQR_line_MHz": 0.15}, "H2": {"Vzz_1e21_V_per_m2": 2.71, "asymmetry": 0.1, "isotope": "2H", "quadrupole_coupling_size_MHz": 0.187, "highest_NQR_line_MHz": 0.145}, "H3": {"Vzz_1e21_V_per_m2": 2.83, "asymmetry": 0.06, "isotope": "2H", "quadrupole_coupling_size_MHz": 0.196, "highest_NQR_line_MHz": 0.15}, "H4": {"Vzz_1e21_V_per_m2": 2.9, "asymmetry": 0.07, "isotope": "2H", "quadrupole_coupling_size_MHz": 0.2, "highest_NQR_line_MHz": 0.154}, "H5": {"Vzz_1e21_V_per_m2": 2.85, "asymmetry": 0.06, "isotope": "2H", "quadrupole_coupling_size_MHz": 0.197, "highest_NQR_line_MHz": 0.151}, "H6": {"Vzz_1e21_V_per_m2": 2.76, "asymmetry": 0.1, "isotope": "2H", "quadrupole_coupling_size_MHz": 0.191, "highest_NQR_line_MHz": 0.148}, "H7": {"Vzz_1e21_V_per_m2": 2.86, "asymmetry": 0.04, "isotope": "2H", "quadrupole_coupling_size_MHz": 0.198, "highest_NQR_line_MHz": 0.15}, "H8": {"Vzz_1e21_V_per_m2": 2.61, "asymmetry": 0.04, "isotope": "2H", "quadrupole_coupling_size_MHz": 0.181, "highest_NQR_line_MHz": 0.137}, "H9": {"Vzz_1e21_V_per_m2": 2.75, "asymmetry": 0.01, "isotope": "2H", "quadrupole_coupling_size_MHz": 0.19, "highest_NQR_line_MHz": 0.143}, "H10": {"Vzz_1e21_V_per_m2": 2.53, "asymmetry": 0.02, "isotope": "2H", "quadrupole_coupling_size_MHz": 0.175, "highest_NQR_line_MHz": 0.132}, "H11": {"Vzz_1e21_V_per_m2": 2.72, "asymmetry": 0.02, "isotope": "2H", "quadrupole_coupling_size_MHz": 0.188, "highest_NQR_line_MHz": 0.142}, "H12": {"Vzz_1e21_V_per_m2": 2.65, "asymmetry": 0.03, "isotope": "2H", "quadrupole_coupling_size_MHz": 0.183, "highest_NQR_line_MHz": 0.139}, "H13": {"Vzz_1e21_V_per_m2": 3.47, "asymmetry": 0.2, "isotope": "2H", "quadrupole_coupling_size_MHz": 0.24, "highest_NQR_line_MHz": 0.192}, "O1": {"Vzz_1e21_V_per_m2": 15.4, "asymmetry": 0.38, "isotope": "17O", "quadrupole_coupling_size_MHz": 9.56, "highest_NQR_line_MHz": 2.79}, "O2": {"Vzz_1e21_V_per_m2": -15.0, "asymmetry": 0.05, "isotope": "17O", "quadrupole_coupling_size_MHz": 9.27, "highest_NQR_line_MHz": 2.78}, "N1": {"Vzz_1e21_V_per_m2": -7.87, "asymmetry": 0.03, "isotope": "14N", "quadrupole_coupling_size_MHz": 3.89, "highest_NQR_line_MHz": 2.95}, "N2": {"Vzz_1e21_V_per_m2": -11.8, "asymmetry": 0.28, "isotope": "14N", "quadrupole_coupling_size_MHz": 5.83, "highest_NQR_line_MHz": 4.79}, "Br": {"Vzz_1e21_V_per_m2": 73.7, "asymmetry": 0.08, "Vzz_axis": "towards a neighbouring C", "isotope": "79Br", "quadrupole_coupling_size_MHz": 550, "highest_NQR_line_MHz": 275}}}, "structure": {"cell": {"a": 10.312, "b": 5.587, "c": 11.038, "beta": 108.85}, "sites": [["C", "2a", 0.0041, 0, 0.3712], ["C", "2a", 0.0089, 0.2209, 0.3152], ["C", "2a", 0.0937, 0.3534, 0.015], ["C", "2a", 0.1084, 0.8287, 0.766], ["C", "2a", 0.1223, 0.3869, 0.6553], ["C", "2a", 0.2335, 0.7132, 0.7904], ["C", "2a", 0.242, 0.4913, 0.7358], ["C", "2a", 0.3093, 0.1673, 0.0892], ["C", "2a", 0.3786, 0.3685, 0.7608], ["C", "2a", 0.3825, 0.9287, 0.1253], ["C", "2a", 0.3989, 0.858, 0.2646], ["C", "2a", 0.4348, 0.6688, 0.6167], ["C", "2a", 0.4517, 0.4223, 0.6608], ["H", "2a", -0.0086, 0.3117, 0.0158], ["H", "2a", 0.0918, 0.4037, 0.9188], ["H", "2a", 0.0966, 0.9164, 0.4334], ["H", "2a", 0.102, 1.0003, 0.8092], ["H", "2a", 0.1273, 0.214, 0.6123], ["H", "2a", 0.1378, 0.498, 0.0816], ["H", "2a", 0.3271, 0.7931, 0.8526], ["H", "2a", 0.3206, 0.7925, 0.061], ["H", "2a", 0.3252, 0.9418, 0.3031], ["H", "2a", 0.3619, 0.1735, 0.7551], ["H", "2a", 0.3898, 0.664, 0.2692], ["H", "2a", 0.412, 0.3063, 0.5775], ["H", "2a", 0.4666, 0.3694, 0.9593], ["O", "2a", 0.1733, 0.1388, 0.0545], ["O", "2a", 0.3635, 0.3598, 0.0899], ["N", "2a", 0.4198, 0.8631, 0.5788], ["N", "2a", 0.4794, 0.445, 0.8804], ["Br", "2a", 0.1794, 0.3838, 0.3512]], "relaxed_in": "r²SCAN+rVV10", "starting_structure": "a measured one from the Crystallography Open Database"}, "ground_state": {"method": "r²SCAN+rVV10", "program": "dft", "energy_above_hull_meV_per_atom": 266, "magnetic_order": "none"}, "notes_on_the_results": {"notes": ["Among the atoms of Br, Vzz lies along 2 different directions.", "By Löwdin's projections, Br's p orbital along the axis of Vzz holds 1.21 electrons, and the two across it 1.94 each on average. These counts move charge from anions to cations, so they compare only between sites with like neighbours, and to about 0.03 electron. In our tests such counts followed large changes of a gradient, but not always those of about 10%.", "Where the asymmetry is near 1, Vzz's sign and axis say little.", "The remaining notes are on the crystal's structure and ground state.", "Its volume ends 6% smaller than in the measured structure from which it began. The calculation leaves out thermal and zero-point expansion."]}, "run_times": {"this_property": ["r²SCAN+rVV10 single point with electric field gradients (62 atoms, 72 k-points): 27 s on 16 vCPUs (AMD EPYC).", "r²SCAN+rVV10 single point (62 atoms, 72 k-points): 45 s on 16 vCPUs (AMD EPYC).", "Together these used 19 vCPU-minutes."]}}